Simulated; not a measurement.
{"formula": "Mg14CoGa", "space_group": "Amm2", "property": "Bader charges", "method": {"name": "r²SCAN, with Bader's analysis of the density", "program": "our DFT code", "known_error": "In our tests on over 100 crystals, our DFT code's and VASP's mean charges of an element differed by 0.01 e in the median, and by about 0.3 e at most, in perchlorates, where our DFT code's match a calculation with all the electrons."}, "notes": ["A Bader charge is not an oxidation state: in a salt it's usually smaller, and in an alloy it also counts how the atoms share the space.", "Our own script averages the atoms' charges, and gives any maximum of the density on a bond between two like atoms of a non-metal or metalloid to those atoms.", "Electrons between the atoms, as in an electride, count as an atom's unless the density has a maximum there.", "The remaining notes are on the crystal's structure and ground state.", "r²SCAN puts the magnetic metals Cr, Fe and Co too low in energy beside many of their compounds, so one that has been made can seem unstable, most of all where that element is among its competing phases.", "r²SCAN can give a metal moments that are too large, or that the real one lacks, and can choose the wrong order."], "caution": "Some of these results are doubtful; see the notes after them.", "structure": {"cell": {"a": 9.909, "b": 6.307, "c": 10.736}, "sites": [["Mg", "2a", 0, 0, 0], ["Mg", "2a", 0, 0, 0.4997], ["Mg", "4c", 0.2504, 0, 0.6697], ["Mg", "4c", 0.2558, 0, 0.1675], ["Mg", "4d", 0, 0.2489, 0.2539], ["Mg", "4e", 0.5, 0.2488, 0.2376], ["Mg", "8f", 0.2732, 0.245, 0.9245], ["Co", "2b", 0.5, 0, 0.0083], ["Ga", "2b", 0.5, 0, 0.5029]], "relaxed_in": "r²SCAN", "starting_structure": "a calculated one from the Alexandria database"}, "values": {"mean_charges_e": {"Mg": null, "Co": -3.7, "Ga": -2.79}, "mean_basin_volumes_Å3": {"Mg": 13.5, "Co": 50.0, "Ga": 43.9}, "electrons_outside_the_atoms_per_formula_unit": null}, "ground_state": {"method": "r²SCAN", "program": "our DFT code", "energy_above_hull_meV_per_atom": 83, "magnetic_order": "antiferromagnetic", "kind_of_order_is_decided_in_this_method": false}, "notes_on_the_results": {"notes": ["The density has maxima away from the nuclei, whose 5.41 electrons per formula unit belong to no atom.", "Some are so faint that a small change of the density could remove them. Mg has +0.85 e with them and about +0.73 without, so its charge is not settled.", "The basins leave out 16% of the cell, where the density is under 0.001 electrons per bohr³ or belongs to no atom.", "The remaining notes are on the crystal's structure and ground state.", "The magnetic order is undecided, since the lowest states are too close to rank with confidence."]}, "run_times": {"this_property": ["Our DFT code, r²SCAN single point with Bader charges (32 atoms, 320 k-points, spin-polarised): 7.6 min on 16 vCPUs (Intel Xeon)."]}}